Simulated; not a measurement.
{"series": "Ions by the loss of OH from Zn(OH)X, in the gas", "what_changes": "the ligand X", "about": "These values are gathered from the members' own records, and the series may have further members that aren't given here. A pair of members is compared in the methods that have both. The methods disagree on it if two put it in opposite orders, each by more than any stated margin, and it's otherwise too close to tell if one is within that margin. Signs are counted likewise. A percentage is null where the mean size is within the margin. Agreement between methods doesn't show that they're right.", "quantities": [{"quantity": "the threshold at 0 K of dissociative attachment, with the electron on what is lost, in eV", "methods_and_checks": ["A threshold is the least energy that an electron has to bring for the parts at rest, with no barrier or resonance calculated, and a negative one means that the step gives out energy. Single points in PySCF, in a triple-zeta basis with diffuse functions (quadruple zeta for CCSD(T)), on ωB97X-D3(BJ) structures, with a shared spin–orbit shift and, unless the value is vertical, zero-point energy. A member may never have been made. Each ion has the lowest form that any start reached. Other isomers weren't searched for, and may lie lower. Thresholds of attachment aren't checked against measurements."], "members": [{"member": "e⁻ + ZnH(OH) → ZnH + OH⁻ (X = H)", "ωB97M-V": 2.64, "PBE0-D3(BJ)": 2.6, "r²SCAN-D4": 2.63, "B2GP-PLYP-D3(BJ)": 2.62, "CCSD(T)": 2.71}, {"member": "e⁻ + ZnMe(OH) → ZnMe + OH⁻ (X = Me)", "ωB97M-V": 2.66, "PBE0-D3(BJ)": 2.63, "r²SCAN-D4": 2.65, "B2GP-PLYP-D3(BJ)": 2.62, "CCSD(T)": 2.73}, {"member": "e⁻ + ZnEt(OH) → ZnEt + OH⁻ (X = Et)", "ωB97M-V": 2.61, "PBE0-D3(BJ)": 2.57, "r²SCAN-D4": 2.59, "B2GP-PLYP-D3(BJ)": 2.56, "CCSD(T)": 2.67}, {"member": "e⁻ + ZnF(OH) → ZnF + OH⁻ (X = F)", "ωB97M-V": 2.41, "PBE0-D3(BJ)": 2.39, "r²SCAN-D4": 2.4, "B2GP-PLYP-D3(BJ)": 2.36, "CCSD(T)": 2.49}, {"member": "e⁻ + ZnCl(OH) → ZnCl + OH⁻ (X = Cl)", "ωB97M-V": 2.42, "PBE0-D3(BJ)": 2.39, "r²SCAN-D4": 2.41, "B2GP-PLYP-D3(BJ)": 2.37, "CCSD(T)": 2.51}, {"member": "e⁻ + Zn(OH)2 → Zn(OH) + OH⁻ (X = OH, hydroxo)", "ωB97M-V": 2.49, "PBE0-D3(BJ)": 2.47, "r²SCAN-D4": 2.47, "B2GP-PLYP-D3(BJ)": 2.45, "CCSD(T)": 2.57}, {"member": "e⁻ + Zn(OH)(acac) → Zn(acac) + OH⁻ (X = acac, acetylacetonato)", "ωB97M-V": 2.5, "PBE0-D3(BJ)": 2.48, "r²SCAN-D4": 2.46, "B2GP-PLYP-D3(BJ)": 2.45}, {"member": "e⁻ + Zn(OH)(hfac) → Zn(hfac) + OH⁻ (X = hfac, hexafluoroacetylacetonato)", "ωB97M-V": 2.4, "PBE0-D3(BJ)": 2.38, "r²SCAN-D4": 2.37, "B2GP-PLYP-D3(BJ)": 2.35}, {"member": "e⁻ + Zn(OH)(Me-amd) → Zn(Me-amd) + OH⁻ (X = Me-amd, N,N'-dimethylacetamidinato)", "ωB97M-V": 2.55, "PBE0-D3(BJ)": 2.53, "r²SCAN-D4": 2.5, "B2GP-PLYP-D3(BJ)": 2.51}, {"member": "e⁻ + Zn(OH)(iPr-amd) → Zn(iPr-amd) + OH⁻ (X = iPr-amd, N,N'-diisopropylacetamidinato)", "ωB97M-V": 2.58, "PBE0-D3(BJ)": 2.56, "r²SCAN-D4": 2.53, "B2GP-PLYP-D3(BJ)": 2.54}, {"member": "e⁻ + Zn(OH)(dmap) → Zn(dmap) + OH⁻ (X = dmap, 1-dimethylamino-2-propoxo)", "ωB97M-V": 2.63, "PBE0-D3(BJ)": 2.6, "r²SCAN-D4": 2.58, "B2GP-PLYP-D3(BJ)": 2.59}], "agreement": {"margin": 0.05, "all methods": {"on_each_member's_sign": {"agree": 11, "disagree": 0}, "on_each_pair's_order": {"agree": 37, "disagree": 0, "too_close_to_tell": 18}}, "PBE0-D3(BJ) against ωB97M-V": {"on_each_member's_sign": {"agree": 11, "disagree": 0}, "on_each_pair's_order": {"agree": 39, "disagree": 0, "too_close_to_tell": 16}, "mean_difference": -0.0264, "mean_absolute_difference_as_percent_of_the_mean_size": 1.0, "mean_absolute_difference_in_changes_between_members_as_percent_of_their_mean_size": 7.6}, "r²SCAN-D4 against ωB97M-V": {"on_each_member's_sign": {"agree": 11, "disagree": 0}, "on_each_pair's_order": {"agree": 39, "disagree": 0, "too_close_to_tell": 16}, "mean_difference": -0.0273, "mean_absolute_difference_as_percent_of_the_mean_size": 1.1, "mean_absolute_difference_in_changes_between_members_as_percent_of_their_mean_size": 17.4}, "B2GP-PLYP-D3(BJ) against ωB97M-V": {"on_each_member's_sign": {"agree": 11, "disagree": 0}, "on_each_pair's_order": {"agree": 40, "disagree": 0, "too_close_to_tell": 15}, "mean_difference": -0.0427, "mean_absolute_difference_as_percent_of_the_mean_size": 1.7, "mean_absolute_difference_in_changes_between_members_as_percent_of_their_mean_size": 7.9}, "CCSD(T) against ωB97M-V": {"on_each_member's_sign": {"agree": 6, "disagree": 0}, "on_each_pair's_order": {"agree": 11, "disagree": 0, "too_close_to_tell": 4}, "mean_difference": 0.075, "mean_absolute_difference_as_percent_of_the_mean_size": 3.0, "mean_absolute_difference_in_changes_between_members_as_percent_of_their_mean_size": 9.4}}}, {"quantity": "the threshold at 0 K of dissociative ionisation, in eV", "methods_and_checks": ["A threshold is the least energy that an electron has to bring for the parts at rest, with no barrier or resonance calculated, and a negative one means that the step gives out energy. Single points in PySCF, in a triple-zeta basis with diffuse functions (quadruple zeta for CCSD(T)), on ωB97X-D3(BJ) structures, with a shared spin–orbit shift and, unless the value is vertical, zero-point energy. A member may never have been made. Each ion has the lowest form that any start reached. Other isomers weren't searched for, and may lie lower. The check that follows covers only the members that are marked as within it. On 16 measured thresholds of dissociative ionisation (of halomethanes, three hydrides and three carbonyls), ωB97M-V is off by a mean of 0.25 eV (2.1%), which passes the limit of 3% that was set beforehand, as do its trends."], "members": [{"member": "e⁻ + ZnH(OH) → ZnH⁺ + OH + 2 e⁻ (X = H)", "ωB97M-V": 12.16, "PBE0-D3(BJ)": 12.11, "r²SCAN-D4": 12.35, "B2GP-PLYP-D3(BJ)": 12.22, "CCSD(T)": 12.3}, {"member": "e⁻ + ZnMe(OH) → ZnMe⁺ + OH + 2 e⁻ (X = Me)", "ωB97M-V": 11.62, "PBE0-D3(BJ)": 11.51, "r²SCAN-D4": 11.71, "B2GP-PLYP-D3(BJ)": 11.59, "CCSD(T)": 11.74}, {"member": "e⁻ + ZnEt(OH) → ZnEt⁺ + OH + 2 e⁻ (X = Et)", "ωB97M-V": 11.29, "PBE0-D3(BJ)": 11.14, "r²SCAN-D4": 11.3, "B2GP-PLYP-D3(BJ)": 11.23, "CCSD(T)": 11.41}, {"member": "e⁻ + ZnF(OH) → ZnF⁺ + OH + 2 e⁻ (X = F)", "ωB97M-V": 13.5, "PBE0-D3(BJ)": 13.47, "r²SCAN-D4": 13.67, "B2GP-PLYP-D3(BJ)": 13.53, "CCSD(T)": 13.6}, {"member": "e⁻ + ZnCl(OH) → ZnCl⁺ + OH + 2 e⁻ (X = Cl)", "ωB97M-V": 13.0, "PBE0-D3(BJ)": 12.94, "r²SCAN-D4": 13.15, "B2GP-PLYP-D3(BJ)": 13.03, "CCSD(T)": 13.16}, {"member": "e⁻ + Zn(OH)2 → Zn(OH)⁺ + OH + 2 e⁻ (X = OH, hydroxo)", "ωB97M-V": 12.84, "PBE0-D3(BJ)": 12.77, "r²SCAN-D4": 12.95, "B2GP-PLYP-D3(BJ)": 12.84, "CCSD(T)": 12.95}, {"member": "e⁻ + Zn(OH)(acac) → Zn(acac)⁺ + OH + 2 e⁻ (X = acac, acetylacetonato)", "ωB97M-V": 10.98, "PBE0-D3(BJ)": 10.88, "r²SCAN-D4": 10.99, "B2GP-PLYP-D3(BJ)": 10.98}, {"member": "e⁻ + Zn(OH)(hfac) → Zn(hfac)⁺ + OH + 2 e⁻ (X = hfac, hexafluoroacetylacetonato)", "ωB97M-V": 11.92, "PBE0-D3(BJ)": 11.83, "r²SCAN-D4": 11.96, "B2GP-PLYP-D3(BJ)": 11.94}, {"member": "e⁻ + Zn(OH)(Me-amd) → Zn(Me-amd)⁺ + OH + 2 e⁻ (X = Me-amd, N,N'-dimethylacetamidinato)", "ωB97M-V": 10.79, "PBE0-D3(BJ)": 10.67, "r²SCAN-D4": 10.78, "B2GP-PLYP-D3(BJ)": 10.75}, {"member": "e⁻ + Zn(OH)(iPr-amd) → Zn(iPr-amd)⁺ + OH + 2 e⁻ (X = iPr-amd, N,N'-diisopropylacetamidinato)", "ωB97M-V": 10.64, "PBE0-D3(BJ)": 10.5, "r²SCAN-D4": 10.6, "B2GP-PLYP-D3(BJ)": 10.59}], "agreement": {"margin": 0.05, "all methods": {"on_each_member's_sign": {"agree": 10, "disagree": 0}, "on_each_pair's_order": {"agree": 45, "disagree": 0}}, "PBE0-D3(BJ) against ωB97M-V": {"on_each_member's_sign": {"agree": 10, "disagree": 0}, "on_each_pair's_order": {"agree": 45, "disagree": 0}, "mean_difference": -0.092, "mean_absolute_difference_as_percent_of_the_mean_size": 0.8, "mean_absolute_difference_in_changes_between_members_as_percent_of_their_mean_size": 4.0}, "r²SCAN-D4 against ωB97M-V": {"on_each_member's_sign": {"agree": 10, "disagree": 0}, "on_each_pair's_order": {"agree": 45, "disagree": 0}, "mean_difference": 0.072, "mean_absolute_difference_as_percent_of_the_mean_size": 0.7, "mean_absolute_difference_in_changes_between_members_as_percent_of_their_mean_size": 8.2}, "B2GP-PLYP-D3(BJ) against ωB97M-V": {"on_each_member's_sign": {"agree": 10, "disagree": 0}, "on_each_pair's_order": {"agree": 45, "disagree": 0}, "mean_difference": -0.004, "mean_absolute_difference_as_percent_of_the_mean_size": 0.3, "mean_absolute_difference_in_changes_between_members_as_percent_of_their_mean_size": 4.0}, "CCSD(T) against ωB97M-V": {"on_each_member's_sign": {"agree": 6, "disagree": 0}, "on_each_pair's_order": {"agree": 15, "disagree": 0}, "mean_difference": 0.125, "mean_absolute_difference_as_percent_of_the_mean_size": 1.0, "mean_absolute_difference_in_changes_between_members_as_percent_of_their_mean_size": 2.5}}}, {"quantity": "the threshold at 0 K of dissociative attachment, with the electron on what remains, in eV", "methods_and_checks": ["A threshold is the least energy that an electron has to bring for the parts at rest, with no barrier or resonance calculated, and a negative one means that the step gives out energy. Single points in PySCF, in a triple-zeta basis with diffuse functions (quadruple zeta for CCSD(T)), on ωB97X-D3(BJ) structures, with a shared spin–orbit shift and, unless the value is vertical, zero-point energy. A member may never have been made. Each ion has the lowest form that any start reached. Other isomers weren't searched for, and may lie lower. Thresholds of attachment aren't checked against measurements."], "members": [{"member": "e⁻ + ZnH(OH) → ZnH⁻ + OH (X = H)", "ωB97M-V": 3.52, "PBE0-D3(BJ)": 3.42, "r²SCAN-D4": 3.5, "B2GP-PLYP-D3(BJ)": 3.63, "CCSD(T)": 3.64}, {"member": "e⁻ + ZnMe(OH) → ZnMe⁻ + OH (X = Me)", "ωB97M-V": 3.56, "PBE0-D3(BJ)": 3.46, "r²SCAN-D4": 3.53, "B2GP-PLYP-D3(BJ)": 3.59, "CCSD(T)": 3.65}, {"member": "e⁻ + ZnEt(OH) → ZnEt⁻ + OH (X = Et)", "ωB97M-V": 3.54, "PBE0-D3(BJ)": 3.45, "r²SCAN-D4": 3.52, "B2GP-PLYP-D3(BJ)": 3.58, "CCSD(T)": 3.63}, {"member": "e⁻ + ZnF(OH) → ZnF⁻ + OH (X = F)", "ωB97M-V": 2.14, "PBE0-D3(BJ)": 2.09, "r²SCAN-D4": 2.14, "B2GP-PLYP-D3(BJ)": 2.2, "CCSD(T)": 2.32}, {"member": "e⁻ + ZnCl(OH) → ZnCl⁻ + OH (X = Cl)", "ωB97M-V": 1.97, "PBE0-D3(BJ)": 1.91, "r²SCAN-D4": 1.97, "B2GP-PLYP-D3(BJ)": 2.01, "CCSD(T)": 2.14}, {"member": "e⁻ + Zn(OH)2 → Zn(OH)⁻ + OH (X = OH, hydroxo)", "ωB97M-V": 2.63, "PBE0-D3(BJ)": 2.57, "r²SCAN-D4": 2.62, "B2GP-PLYP-D3(BJ)": 2.68, "CCSD(T)": 2.78}, {"member": "e⁻ + Zn(OH)(acac) → Zn(acac)⁻ + OH (X = acac, acetylacetonato)", "ωB97M-V": 2.82, "PBE0-D3(BJ)": 2.75, "r²SCAN-D4": 2.82, "B2GP-PLYP-D3(BJ)": 2.87}, {"member": "e⁻ + Zn(OH)(hfac) → Zn(hfac)⁻ + OH (X = hfac, hexafluoroacetylacetonato)", "ωB97M-V": 1.69, "PBE0-D3(BJ)": 1.63, "r²SCAN-D4": 1.73, "B2GP-PLYP-D3(BJ)": 1.72}, {"member": "e⁻ + Zn(OH)(Me-amd) → Zn(Me-amd)⁻ (rearranged) + OH (X = Me-amd, N,N'-dimethylacetamidinato)", "note": "Zn(Me-amd)⁻ has 1 stretched or broken Zn–N bond (4.43 Å). So this value isn't comparable with an intact ion's.", "ωB97M-V": 2.89, "PBE0-D3(BJ)": 2.83, "r²SCAN-D4": 2.84, "B2GP-PLYP-D3(BJ)": 2.92}, {"member": "e⁻ + Zn(OH)(iPr-amd) → Zn(iPr-amd)⁻ + OH (X = iPr-amd, N,N'-diisopropylacetamidinato)", "ωB97M-V": 3.28, "PBE0-D3(BJ)": 3.2, "r²SCAN-D4": 3.22, "B2GP-PLYP-D3(BJ)": 3.31}], "agreement": {"margin": 0.05, "all methods": {"on_each_member's_sign": {"agree": 10, "disagree": 0}, "on_each_pair's_order": {"agree": 41, "disagree": 0, "too_close_to_tell": 4}}, "PBE0-D3(BJ) against ωB97M-V": {"on_each_member's_sign": {"agree": 10, "disagree": 0}, "on_each_pair's_order": {"agree": 42, "disagree": 0, "too_close_to_tell": 3}, "mean_difference": -0.073, "mean_absolute_difference_as_percent_of_the_mean_size": 2.6, "mean_absolute_difference_in_changes_between_members_as_percent_of_their_mean_size": 2.6}, "r²SCAN-D4 against ωB97M-V": {"on_each_member's_sign": {"agree": 10, "disagree": 0}, "on_each_pair's_order": {"agree": 41, "disagree": 0, "too_close_to_tell": 4}, "mean_difference": -0.015, "mean_absolute_difference_as_percent_of_the_mean_size": 0.8, "mean_absolute_difference_in_changes_between_members_as_percent_of_their_mean_size": 4.0}, "B2GP-PLYP-D3(BJ) against ωB97M-V": {"on_each_member's_sign": {"agree": 10, "disagree": 0}, "on_each_pair's_order": {"agree": 41, "disagree": 0, "too_close_to_tell": 4}, "mean_difference": 0.047, "mean_absolute_difference_as_percent_of_the_mean_size": 1.7, "mean_absolute_difference_in_changes_between_members_as_percent_of_their_mean_size": 3.0}, "CCSD(T) against ωB97M-V": {"on_each_member's_sign": {"agree": 6, "disagree": 0}, "on_each_pair's_order": {"agree": 12, "disagree": 0, "too_close_to_tell": 3}, "mean_difference": 0.133, "mean_absolute_difference_as_percent_of_the_mean_size": 4.6, "mean_absolute_difference_in_changes_between_members_as_percent_of_their_mean_size": 5.5}}}]}